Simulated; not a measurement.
{"formula": "Ca3IrCu2", "space_group": "Pnma", "property": "orbital make-up of the electronic states", "method": {"name": "r²SCAN, with Löwdin's projections of the states", "program": "our DFT code", "known_error": "In our tests on 61 crystals, our DFT code and VASP agreed within 0.05 eV on a centre and 1 point on a share nine times in ten, but another choice of orbitals often changes a share by 10 to 60% of itself, and typically moves a centre by 0.1 eV, or by 0.3 for an early metal's d and 0.7 for a metal's p."}, "notes": ["Our DFT code projects the states on free atoms' orbitals, made orthogonal by Löwdin's method, and our own script averages over energy, so counts and shares are approximate.", "A shell's centre is the mean energy of the middle 80% of its filled states, over all its element's atoms, and its marks are the means around their 10% and 90% points. Its count includes its share of the bonds, so a formally empty shell has one too.", "Energies are from the Fermi level, and states are counted down to −12 eV. A shell may have gaps between its marks, so its centre is a mean and needn't be a level. Weight in a distant band can pull a mark far out, and the centre too.", "Densities of states are of both spins, and are converged to about 5%, except beside narrow peaks and in dips. Those at the Fermi level are averaged over about 0.1 eV, so beside a steep edge they take in its tail.", "The empty d shell of Ca is projected on for the shares, and not for the counts.", "The d shell of Ca is wide enough to take in part of the neighbours' states, so its weight at the Fermi level can be too high.", "These states are calculated without spin–orbit coupling, which would split Ir 5d."], "caution": "Some of these results are doubtful; see the notes after them.", "values": {"filled_shells": {"Ir 5d": {"electrons_per_atom": 8.7, "centre_eV": -2.28, "lower_mark_eV": -3.9, "upper_mark_eV": -1.0}, "Cu 3d": {"electrons_per_atom": 9.8, "centre_eV": -2.9, "lower_mark_eV": -3.6, "upper_mark_eV": -1.8}}, "states_at_the_fermi_level_per_eV_per_atom": 0.64, "mean_states_per_eV_per_atom_in_ranges_from_the_fermi_level": {"−1.5 to 0 eV": 0.65, "−0.3 to 0 eV": 0.54, "0 to 0.3 eV": 0.53, "0 to 1.5 eV": 0.62}, "shares_at_the_fermi_level_percent": {"Ca 3d": 33, "Ir 5d": 15, "Cu 3d": 6, "the rest": 45}, "states_at_the_fermi_level_per_eV_per_atom_of_its_element": {"Ca 3d": 0.42, "Ir 5d": 0.59, "Cu 3d": 0.12}}, "structure": {"cell": {"a": 11.582, "b": 4.212, "c": 11.747}, "sites": [["Ca", "4c", 0.0559, 0.25, 0.1251], ["Ca", "4c", 0.2167, 0.25, 0.7927], ["Ca", "4c", 0.3866, 0.25, 0.0491], ["Ir", "4c", 0.1261, 0.25, 0.3659], ["Cu", "4c", 0.2985, 0.25, 0.4853], ["Cu", "4c", 0.4724, 0.25, 0.8116]], "relaxed_in": "r²SCAN", "starting_structure": "a calculated one from the Alexandria database"}, "ground_state": {"method": "r²SCAN", "program": "our DFT code", "energy_above_hull_meV_per_atom": 52, "magnetic_order": "none"}, "notes_on_the_results": {"notes": ["Within 1.5 eV of the Fermi level the density of states, per eV and atom and averaged over about 0.1 eV, is highest (1.73) at −1.45 eV. It stays above half of that from −2.33 to −1.23 eV, which reaches beyond those 1.5 eV. Within 1.5 eV of the Fermi level it is lowest (0.11) at −0.40 eV.", "The rest of the states lies in shells that aren't named, such as most elements' outer s, or in no orbital, as between the atoms. At the Fermi level it is so large that the named shells are a poor description. Most metals' empty p shells aren't projected on, so their neighbours' counts and shares take in part of that weight."]}, "run_times": {"this_property": ["Our DFT code, r²SCAN single point with density of states, 2 runs (24 atoms, 81 k-points, 576-point k-mesh for the density of states): 80 s to 3.4 min each on 16 vCPUs.", "Of these, the runs added for the analysis of the shells (methods run: r²SCAN) used 55 vCPU-minutes.", "Of these, the runs added for the analysis of the Fermi level (methods run: r²SCAN) used 21 vCPU-minutes.", "A calculation may also rest on runs that weren't added for it."]}}